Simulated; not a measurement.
{"series": "one dangling bond's passivants (at H183, a dangling bond on C, backed by three C (a C on a Si site of the top layer)) in a stack of SiO₂ on the polar faces of 4H-SiC (model 4), by the passivant", "what_changes": "the passivant", "about": "These values are gathered from the members' own records, and the series may have further members that aren't given here. A pair of members is compared in the methods that have both. The methods disagree on it if two put it in opposite orders, each by more than any stated margin, and it's otherwise too close to tell if one is within that margin. Signs are counted likewise. A percentage is null where the mean size is within the margin. Agreement between methods doesn't show that they're right.", "quantities": [{"quantity": "the energy that passivation takes up, in eV, with atoms exchanged with their elements and the Fermi level at mid-gap in 4H-SiC", "methods_and_checks": ["Plane-wave PAW DFT, with waves that fade out about a cutoff of 510 eV and end at 561, the one k-point (¼, ¼, ¼) and 0.01 eV of Gaussian smearing. The meta-GGA r²SCAN and the screened hybrid HSE06 each relaxed all the atoms, at a fixed lattice. The learned potential PET-MAD proposed the forms. Each defect is in its lowest held charge, and a group such as OH is whole unless a note says otherwise. A layer's band edges are calculated apart, in the same functional on a k-mesh, and lined up by the potential at its inner atoms. They are the bulk material's, and lack a thin layer's confinement, though a monolayer's are those of the lone sheet. A crystal's have r²SCAN's shift from spin–orbit coupling, which nothing else has, and a glass's lie in the tails of its bands. Against 10 measured activation energies of H₂'s reaction with dangling bonds and of the H's loss, with zero-point terms, HSE06 was 0.35 eV off on average (16% of their size). That missed our marks, but beat predicting no change between like cases. The others' mean misses were: HISS 0.36 eV (17%), r²SCAN 0.39 eV (18%). At the Si and Ge of a channel, its barriers counted from H₂ in the gas were on average 0.33 eV too low (21%), and its energies to free an H atom 0.48 eV too high (18%). Some of the measured barriers count from H₂ dissolved in the oxide, which could move that first error by 0.1 eV (6%) either way. Those are all in Si, SiGe, SiC or SiO₂, and no other material's, passivant's or step's energy was checked. r²SCAN's anharmonic X–H stretches were on average 2.6% from 12 measured ones, some of them on free surfaces. That failed our check, as it did no better between like cases than predicting no change. Against 10 measured levels of dangling bonds at Si and SiC under SiO₂, HSE06 was 0.58 eV off on average (28% of the gap). That failed our check, as it did no better between like cases than predicting no change. On Si its +1/0 levels were on average 0.31 eV too low (28%), and its 0/−1 levels 0.13 eV too high (12%). On SiC those of a C adatom over a second-layer C, which may not be the measured centre, were 2.01 eV too high (62%). On the hollow site, which was tried afterwards, its +1/0 level was 0.43 eV too low (13%), and its 0/−1 level 0.92 eV too high (28%). Against 46 measured levels of main-group defects in bulk crystals, placed in the middle of such stacks' channels, HSE06 gave a value for 43, and was 0.13 eV off on average (7% of the gap). That missed our marks, but beat predicting no change between like cases. Against 24 measured levels of transition metals placed likewise, HSE06 was 0.18 eV off on average (13% of the gap). That passed our check. Against 9 measured levels in insulators, which are less surely assigned, HSE06 gave a value for 7, and was 0.54 eV off on average (8% of the insulator's calculated gap), mostly too low. That missed our marks, but beat predicting no change between like cases. Against 36 measured valence offsets at insulators, HSE06 was 0.73 eV off on average (36% of their size), mostly too low. That missed our marks, but beat predicting no change between like cases. HSE06's isotropic hyperfine couplings were a median of 22% from 9 measured ones. That missed our marks, but beat predicting no change between like cases. For SiO₂ on the polar faces of 4H-SiC (model 4), the HSE06 barrier for holes from 4H-SiC into amorphous SiO₂, at its (0001) face, is 0.30 eV (11%) under the median of 4 laboratories' measurements, which span 1.1 eV. For SiO₂ on the polar faces of 4H-SiC (model 4), the HSE06 barrier for electrons from the valence edge of 4H-SiC into amorphous SiO₂, at its (0001) face, is 1.05 eV (18%) under one laboratory's measurement."], "members": [{"member": "Al in place of the C", "HSE06": -3.34, "HISS": -3.71, "r²SCAN": -3.33}, {"member": "As in place of the C", "HSE06": -2.45, "HISS": -2.69, "r²SCAN": -2.44}, {"member": "B in place of the C", "HSE06": -2.91, "HISS": -3.05, "r²SCAN": -2.87}, {"member": "Br", "note": "The stack was built round an H atom at this site, so a larger passivant may have less room than one that was there as the insulator grew.", "HSE06": -0.29, "HISS": -0.41, "r²SCAN": -0.48}, {"member": "CH₃", "note": "The stack was built round an H atom at this site, so a larger passivant may have less room than one that was there as the insulator grew.", "HSE06": -1.6, "HISS": -1.8, "r²SCAN": -1.6}, {"member": "Cl", "note": "The stack was built round an H atom at this site, so a larger passivant may have less room than one that was there as the insulator grew.", "HSE06": -1.09, "HISS": -1.21, "r²SCAN": -1.26}, {"member": "F", "note": "The stack was built round an H atom at this site, so a larger passivant may have less room than one that was there as the insulator grew.", "HSE06": -3.63, "HISS": -3.79, "r²SCAN": -3.68}, {"member": "H", "HSE06": -1.81, "HISS": -1.87, "r²SCAN": -1.72}, {"member": "N in place of the C", "HSE06": 0.51, "HISS": 0.57, "r²SCAN": 0.52}, {"member": "NH₂", "note": "The stack was built round an H atom at this site, so a larger passivant may have less room than one that was there as the insulator grew. With the passivant: In HSE06's charge +2 and +1 every held start rebonded, so that the defect left the site at which it was made, or spread into the glass. A level to a charge that stayed includes that rearrangement, which needn't be undone when the carrier returns.", "HSE06": -1.71, "HISS": -1.91, "r²SCAN": -1.74}, {"member": "O", "note": "The stack was built round an H atom at this site, so a larger passivant may have less room than one that was there as the insulator grew. In HSE06 the passivant isn't only a cap, as it also bonds to other atoms: in charge +1, C153. Such a charge's energies aren't those of one bond. With the passivant: In HSE06's charge +1, 0 and −1 every held start rebonded, so that the defect left the site at which it was made, or spread into the glass.", "HSE06": -1.6, "HISS": -1.84, "r²SCAN": -1.85}, {"member": "OH", "note": "The stack was built round an H atom at this site, so a larger passivant may have less room than one that was there as the insulator grew.", "HSE06": -3.29, "HISS": -3.48, "r²SCAN": -3.31}, {"member": "P in place of the C", "HSE06": -2.78, "HISS": -2.99, "r²SCAN": -2.75}, {"member": "S", "note": "The stack was built round an H atom at this site, so a larger passivant may have less room than one that was there as the insulator grew. With the passivant: In r²SCAN charge +1 lies 1.13 eV lower, by its relaxation alone, once the defect has moved to a site nearby, which isn't counted here.", "HSE06": 0.87, "HISS": 0.73, "r²SCAN": 0.78}, {"member": "SH", "note": "The stack was built round an H atom at this site, so a larger passivant may have less room than one that was there as the insulator grew. In HSE06 the passivant isn't only a cap, as it also bonds to other atoms: in charge +2, C152. Such a charge's energies aren't those of one bond. With the passivant: In charge +1 the atoms ended in different forms in HSE06 and r²SCAN, so part of their difference is one of structure. With the passivant: In HSE06's charge +2 the defect's rebonding has left Si137 short of a bond, about 3 Å away and 3.6 Å into the 4H-SiC from interface 1, the Si face, (0001), of 4H-SiC under SiO₂. A carrier on such an atom counts as staying at the defect, but the place given and the model of the images don't follow it there. ", "HSE06": -0.39, "HISS": -0.57, "r²SCAN": -0.43}, {"member": "Sb in place of the C", "HSE06": -1.97, "HISS": -2.23, "r²SCAN": -2.03}], "agreement": {"margin": 0.05, "all methods": {"on_each_member's_sign": {"agree": 16, "disagree": 0}, "on_each_pair's_order": {"agree": 114, "disagree": 2, "too_close_to_tell": 4}}, "HISS against HSE06": {"on_each_member's_sign": {"agree": 16, "disagree": 0}, "on_each_pair's_order": {"agree": 116, "disagree": 0, "too_close_to_tell": 4}, "mean_difference": -0.173, "mean_absolute_difference_as_percent_of_the_mean_size": 9.6, "mean_absolute_difference_in_changes_between_members_as_percent_of_their_mean_size": 6.5}, "r²SCAN against HSE06": {"on_each_member's_sign": {"agree": 16, "disagree": 0}, "on_each_pair's_order": {"agree": 114, "disagree": 2, "too_close_to_tell": 4}, "mean_difference": -0.0444, "mean_absolute_difference_as_percent_of_the_mean_size": 3.6, "mean_absolute_difference_in_changes_between_members_as_percent_of_their_mean_size": 6.4}}}, {"quantity": "the level +2/+1 with the passivant, in eV over the valence edge of 4H-SiC", "methods_and_checks": ["Plane-wave PAW DFT, with waves that fade out about a cutoff of 510 eV and end at 561, the one k-point (¼, ¼, ¼) and 0.01 eV of Gaussian smearing. The meta-GGA r²SCAN and the screened hybrid HSE06 each relaxed all the atoms, at a fixed lattice. The learned potential PET-MAD proposed the forms. Each defect is in its lowest held charge, and a group such as OH is whole unless a note says otherwise. A layer's band edges are calculated apart, in the same functional on a k-mesh, and lined up by the potential at its inner atoms. They are the bulk material's, and lack a thin layer's confinement, though a monolayer's are those of the lone sheet. A crystal's have r²SCAN's shift from spin–orbit coupling, which nothing else has, and a glass's lie in the tails of its bands. Against 10 measured activation energies of H₂'s reaction with dangling bonds and of the H's loss, with zero-point terms, HSE06 was 0.35 eV off on average (16% of their size). That missed our marks, but beat predicting no change between like cases. The others' mean misses were: HISS 0.36 eV (17%), r²SCAN 0.39 eV (18%). At the Si and Ge of a channel, its barriers counted from H₂ in the gas were on average 0.33 eV too low (21%), and its energies to free an H atom 0.48 eV too high (18%). Some of the measured barriers count from H₂ dissolved in the oxide, which could move that first error by 0.1 eV (6%) either way. Those are all in Si, SiGe, SiC or SiO₂, and no other material's, passivant's or step's energy was checked. r²SCAN's anharmonic X–H stretches were on average 2.6% from 12 measured ones, some of them on free surfaces. That failed our check, as it did no better between like cases than predicting no change. Against 10 measured levels of dangling bonds at Si and SiC under SiO₂, HSE06 was 0.58 eV off on average (28% of the gap). That failed our check, as it did no better between like cases than predicting no change. On Si its +1/0 levels were on average 0.31 eV too low (28%), and its 0/−1 levels 0.13 eV too high (12%). On SiC those of a C adatom over a second-layer C, which may not be the measured centre, were 2.01 eV too high (62%). On the hollow site, which was tried afterwards, its +1/0 level was 0.43 eV too low (13%), and its 0/−1 level 0.92 eV too high (28%). Against 46 measured levels of main-group defects in bulk crystals, placed in the middle of such stacks' channels, HSE06 gave a value for 43, and was 0.13 eV off on average (7% of the gap). That missed our marks, but beat predicting no change between like cases. Against 24 measured levels of transition metals placed likewise, HSE06 was 0.18 eV off on average (13% of the gap). That passed our check. Against 9 measured levels in insulators, which are less surely assigned, HSE06 gave a value for 7, and was 0.54 eV off on average (8% of the insulator's calculated gap), mostly too low. That missed our marks, but beat predicting no change between like cases. Against 36 measured valence offsets at insulators, HSE06 was 0.73 eV off on average (36% of their size), mostly too low. That missed our marks, but beat predicting no change between like cases. HSE06's isotropic hyperfine couplings were a median of 22% from 9 measured ones. That missed our marks, but beat predicting no change between like cases. For SiO₂ on the polar faces of 4H-SiC (model 4), the HSE06 barrier for holes from 4H-SiC into amorphous SiO₂, at its (0001) face, is 0.30 eV (11%) under the median of 4 laboratories' measurements, which span 1.1 eV. For SiO₂ on the polar faces of 4H-SiC (model 4), the HSE06 barrier for electrons from the valence edge of 4H-SiC into amorphous SiO₂, at its (0001) face, is 1.05 eV (18%) under one laboratory's measurement."], "members": [{"member": "As in place of the C", "HSE06": -0.56, "HISS": -0.41, "TASK": -0.9}, {"member": "N in place of the C", "HSE06": -0.38, "HISS": -0.42, "TASK": -0.54}, {"member": "NH₂", "note": "The stack was built round an H atom at this site, so a larger passivant may have less room than one that was there as the insulator grew. With the passivant: In HSE06's charge +2 and +1 every held start rebonded, so that the defect left the site at which it was made, or spread into the glass. A level to a charge that stayed includes that rearrangement, which needn't be undone when the carrier returns.", "HSE06": -0.55, "HISS": -0.64}, {"member": "P in place of the C", "HSE06": -0.15, "HISS": -0.01, "TASK": -0.44, "r²SCAN": -0.51}, {"member": "SH", "note": "In HSE06 these two charges are never the lowest together. The stack was built round an H atom at this site, so a larger passivant may have less room than one that was there as the insulator grew. In HSE06 the passivant isn't only a cap, as it also bonds to other atoms: in charge +2, C152. Such a charge's energies aren't those of one bond. With the passivant: In charge +1 the atoms ended in different forms in HSE06 and r²SCAN, so part of their difference is one of structure. With the passivant: In HSE06's charge +2 the defect's rebonding has left Si137 short of a bond, about 3 Å away and 3.6 Å into the 4H-SiC from interface 1, the Si face, (0001), of 4H-SiC under SiO₂. A carrier on such an atom counts as staying at the defect, but the place given and the model of the images don't follow it there. ", "HSE06": 0.04, "HISS": 0.22, "TASK": -0.43, "r²SCAN": -0.6}, {"member": "Sb in place of the C", "HSE06": -0.82, "HISS": -0.7}], "agreement": {"margin": 0.05, "HISS against HSE06": {"on_each_member's_sign": {"agree": 4, "disagree": 0, "too_close_to_tell": 2}, "on_each_pair's_order": {"agree": 13, "disagree": 0, "too_close_to_tell": 2}, "mean_difference": 0.0767, "mean_absolute_difference_as_percent_of_the_mean_size": 28.8, "mean_absolute_difference_in_changes_between_members_as_percent_of_their_mean_size": 34.0}, "TASK against HSE06": {"on_each_member's_sign": {"agree": 3, "disagree": 0, "too_close_to_tell": 1}, "on_each_pair's_order": {"agree": 5, "disagree": 0, "too_close_to_tell": 1}, "mean_difference": -0.315, "mean_absolute_difference_as_percent_of_the_mean_size": 111.5, "mean_absolute_difference_in_changes_between_members_as_percent_of_their_mean_size": 48.3}, "r²SCAN against HSE06": {"on_each_member's_sign": {"agree": 1, "disagree": 0, "too_close_to_tell": 1}, "on_each_pair's_order": {"agree": 0, "disagree": 1}, "mean_difference": -0.5, "mean_absolute_difference_as_percent_of_the_mean_size": 526.3, "mean_absolute_difference_in_changes_between_members_as_percent_of_their_mean_size": 147.4}}}, {"quantity": "the level +1/0 with the passivant, in eV over the valence edge of 4H-SiC", "methods_and_checks": ["Plane-wave PAW DFT, with waves that fade out about a cutoff of 510 eV and end at 561, the one k-point (¼, ¼, ¼) and 0.01 eV of Gaussian smearing. The meta-GGA r²SCAN and the screened hybrid HSE06 each relaxed all the atoms, at a fixed lattice. The learned potential PET-MAD proposed the forms. Each defect is in its lowest held charge, and a group such as OH is whole unless a note says otherwise. A layer's band edges are calculated apart, in the same functional on a k-mesh, and lined up by the potential at its inner atoms. They are the bulk material's, and lack a thin layer's confinement, though a monolayer's are those of the lone sheet. A crystal's have r²SCAN's shift from spin–orbit coupling, which nothing else has, and a glass's lie in the tails of its bands. Against 10 measured activation energies of H₂'s reaction with dangling bonds and of the H's loss, with zero-point terms, HSE06 was 0.35 eV off on average (16% of their size). That missed our marks, but beat predicting no change between like cases. The others' mean misses were: HISS 0.36 eV (17%), r²SCAN 0.39 eV (18%). At the Si and Ge of a channel, its barriers counted from H₂ in the gas were on average 0.33 eV too low (21%), and its energies to free an H atom 0.48 eV too high (18%). Some of the measured barriers count from H₂ dissolved in the oxide, which could move that first error by 0.1 eV (6%) either way. Those are all in Si, SiGe, SiC or SiO₂, and no other material's, passivant's or step's energy was checked. r²SCAN's anharmonic X–H stretches were on average 2.6% from 12 measured ones, some of them on free surfaces. That failed our check, as it did no better between like cases than predicting no change. Against 10 measured levels of dangling bonds at Si and SiC under SiO₂, HSE06 was 0.58 eV off on average (28% of the gap). That failed our check, as it did no better between like cases than predicting no change. On Si its +1/0 levels were on average 0.31 eV too low (28%), and its 0/−1 levels 0.13 eV too high (12%). On SiC those of a C adatom over a second-layer C, which may not be the measured centre, were 2.01 eV too high (62%). On the hollow site, which was tried afterwards, its +1/0 level was 0.43 eV too low (13%), and its 0/−1 level 0.92 eV too high (28%). Against 46 measured levels of main-group defects in bulk crystals, placed in the middle of such stacks' channels, HSE06 gave a value for 43, and was 0.13 eV off on average (7% of the gap). That missed our marks, but beat predicting no change between like cases. Against 24 measured levels of transition metals placed likewise, HSE06 was 0.18 eV off on average (13% of the gap). That passed our check. Against 9 measured levels in insulators, which are less surely assigned, HSE06 gave a value for 7, and was 0.54 eV off on average (8% of the insulator's calculated gap), mostly too low. That missed our marks, but beat predicting no change between like cases. Against 36 measured valence offsets at insulators, HSE06 was 0.73 eV off on average (36% of their size), mostly too low. That missed our marks, but beat predicting no change between like cases. HSE06's isotropic hyperfine couplings were a median of 22% from 9 measured ones. That missed our marks, but beat predicting no change between like cases. For SiO₂ on the polar faces of 4H-SiC (model 4), the HSE06 barrier for holes from 4H-SiC into amorphous SiO₂, at its (0001) face, is 0.30 eV (11%) under the median of 4 laboratories' measurements, which span 1.1 eV. For SiO₂ on the polar faces of 4H-SiC (model 4), the HSE06 barrier for electrons from the valence edge of 4H-SiC into amorphous SiO₂, at its (0001) face, is 1.05 eV (18%) under one laboratory's measurement."], "members": [{"member": "As in place of the C", "HSE06": 0.16, "HISS": 0.46, "TASK": -0.29, "r²SCAN": -0.23}, {"member": "N in place of the C", "HSE06": 0.79, "HISS": 1.05, "TASK": 0.45, "r²SCAN": 0.46}, {"member": "NH₂", "note": "The stack was built round an H atom at this site, so a larger passivant may have less room than one that was there as the insulator grew. With the passivant: In HSE06's charge +2 and +1 every held start rebonded, so that the defect left the site at which it was made, or spread into the glass. A level to a charge that stayed includes that rearrangement, which needn't be undone when the carrier returns.", "HSE06": 0.58, "HISS": 0.99, "TASK": 0.3, "r²SCAN": 0.33}, {"member": "O", "note": "The stack was built round an H atom at this site, so a larger passivant may have less room than one that was there as the insulator grew. In HSE06 the passivant isn't only a cap, as it also bonds to other atoms: in charge +1, C153. Such a charge's energies aren't those of one bond. With the passivant: In HSE06's charge +1, 0 and −1 every held start rebonded, so that the defect left the site at which it was made, or spread into the glass.", "HSE06": 1.15, "HISS": 1.4, "TASK": 0.17, "r²SCAN": 0.53}, {"member": "P in place of the C", "HSE06": 0.7, "HISS": 1.04, "TASK": 0.37, "r²SCAN": 0.34}, {"member": "S", "note": "The stack was built round an H atom at this site, so a larger passivant may have less room than one that was there as the insulator grew. With the passivant: In r²SCAN charge +1 lies 1.13 eV lower, by its relaxation alone, once the defect has moved to a site nearby, which isn't counted here.", "HSE06": 0.07, "HISS": 0.27, "TASK": -0.22, "r²SCAN": -0.1}, {"member": "SH", "note": "In HSE06 these two charges are never the lowest together. The stack was built round an H atom at this site, so a larger passivant may have less room than one that was there as the insulator grew. In HSE06 the passivant isn't only a cap, as it also bonds to other atoms: in charge +2, C152. Such a charge's energies aren't those of one bond. With the passivant: In charge +1 the atoms ended in different forms in HSE06 and r²SCAN, so part of their difference is one of structure. With the passivant: In HSE06's charge +2 the defect's rebonding has left Si137 short of a bond, about 3 Å away and 3.6 Å into the 4H-SiC from interface 1, the Si face, (0001), of 4H-SiC under SiO₂. A carrier on such an atom counts as staying at the defect, but the place given and the model of the images don't follow it there. ", "HSE06": -0.12, "HISS": 0.09, "TASK": -0.45, "r²SCAN": -0.28}, {"member": "Sb in place of the C", "HSE06": -0.03, "HISS": 0.24, "TASK": -0.48}], "agreement": {"margin": 0.05, "HISS against HSE06": {"on_each_member's_sign": {"agree": 6, "disagree": 1, "too_close_to_tell": 1}, "on_each_pair's_order": {"agree": 25, "disagree": 0, "too_close_to_tell": 3}, "mean_difference": 0.28, "mean_absolute_difference_as_percent_of_the_mean_size": 62.2, "mean_absolute_difference_in_changes_between_members_as_percent_of_their_mean_size": 14.9}, "TASK against HSE06": {"on_each_member's_sign": {"agree": 5, "disagree": 2, "too_close_to_tell": 1}, "on_each_pair's_order": {"agree": 23, "disagree": 4, "too_close_to_tell": 1}, "mean_difference": -0.431, "mean_absolute_difference_as_percent_of_the_mean_size": 95.8, "mean_absolute_difference_in_changes_between_members_as_percent_of_their_mean_size": 39.7}, "r²SCAN against HSE06": {"on_each_member's_sign": {"agree": 5, "disagree": 2}, "on_each_pair's_order": {"agree": 18, "disagree": 1, "too_close_to_tell": 2}, "mean_difference": -0.326, "mean_absolute_difference_as_percent_of_the_mean_size": 63.9, "mean_absolute_difference_in_changes_between_members_as_percent_of_their_mean_size": 33.3}}}, {"quantity": "the binding energy against the free atoms or radicals, in eV, with the Fermi level at mid-gap in 4H-SiC", "methods_and_checks": ["Plane-wave PAW DFT, with waves that fade out about a cutoff of 510 eV and end at 561, the one k-point (¼, ¼, ¼) and 0.01 eV of Gaussian smearing. The meta-GGA r²SCAN and the screened hybrid HSE06 each relaxed all the atoms, at a fixed lattice. The learned potential PET-MAD proposed the forms. Each defect is in its lowest held charge, and a group such as OH is whole unless a note says otherwise. A layer's band edges are calculated apart, in the same functional on a k-mesh, and lined up by the potential at its inner atoms. They are the bulk material's, and lack a thin layer's confinement, though a monolayer's are those of the lone sheet. A crystal's have r²SCAN's shift from spin–orbit coupling, which nothing else has, and a glass's lie in the tails of its bands. Against 10 measured activation energies of H₂'s reaction with dangling bonds and of the H's loss, with zero-point terms, HSE06 was 0.35 eV off on average (16% of their size). That missed our marks, but beat predicting no change between like cases. The others' mean misses were: HISS 0.36 eV (17%), r²SCAN 0.39 eV (18%). At the Si and Ge of a channel, its barriers counted from H₂ in the gas were on average 0.33 eV too low (21%), and its energies to free an H atom 0.48 eV too high (18%). Some of the measured barriers count from H₂ dissolved in the oxide, which could move that first error by 0.1 eV (6%) either way. Those are all in Si, SiGe, SiC or SiO₂, and no other material's, passivant's or step's energy was checked. r²SCAN's anharmonic X–H stretches were on average 2.6% from 12 measured ones, some of them on free surfaces. That failed our check, as it did no better between like cases than predicting no change. Against 10 measured levels of dangling bonds at Si and SiC under SiO₂, HSE06 was 0.58 eV off on average (28% of the gap). That failed our check, as it did no better between like cases than predicting no change. On Si its +1/0 levels were on average 0.31 eV too low (28%), and its 0/−1 levels 0.13 eV too high (12%). On SiC those of a C adatom over a second-layer C, which may not be the measured centre, were 2.01 eV too high (62%). On the hollow site, which was tried afterwards, its +1/0 level was 0.43 eV too low (13%), and its 0/−1 level 0.92 eV too high (28%). Against 46 measured levels of main-group defects in bulk crystals, placed in the middle of such stacks' channels, HSE06 gave a value for 43, and was 0.13 eV off on average (7% of the gap). That missed our marks, but beat predicting no change between like cases. Against 24 measured levels of transition metals placed likewise, HSE06 was 0.18 eV off on average (13% of the gap). That passed our check. Against 9 measured levels in insulators, which are less surely assigned, HSE06 gave a value for 7, and was 0.54 eV off on average (8% of the insulator's calculated gap), mostly too low. That missed our marks, but beat predicting no change between like cases. Against 36 measured valence offsets at insulators, HSE06 was 0.73 eV off on average (36% of their size), mostly too low. That missed our marks, but beat predicting no change between like cases. HSE06's isotropic hyperfine couplings were a median of 22% from 9 measured ones. That missed our marks, but beat predicting no change between like cases. For SiO₂ on the polar faces of 4H-SiC (model 4), the HSE06 barrier for holes from 4H-SiC into amorphous SiO₂, at its (0001) face, is 0.30 eV (11%) under the median of 4 laboratories' measurements, which span 1.1 eV. For SiO₂ on the polar faces of 4H-SiC (model 4), the HSE06 barrier for electrons from the valence edge of 4H-SiC into amorphous SiO₂, at its (0001) face, is 1.05 eV (18%) under one laboratory's measurement."], "members": [{"member": "Br", "note": "The stack was built round an H atom at this site, so a larger passivant may have less room than one that was there as the insulator grew.", "HSE06": 1.43, "HISS": 1.47, "r²SCAN": 1.63}, {"member": "CH₃", "note": "The stack was built round an H atom at this site, so a larger passivant may have less room than one that was there as the insulator grew.", "HSE06": 2.71, "HISS": 2.8, "r²SCAN": 2.7}, {"member": "Cl", "note": "The stack was built round an H atom at this site, so a larger passivant may have less room than one that was there as the insulator grew.", "HSE06": 2.4, "HISS": 2.42, "r²SCAN": 2.56}, {"member": "F", "note": "The stack was built round an H atom at this site, so a larger passivant may have less room than one that was there as the insulator grew.", "HSE06": 4.41, "HISS": 4.44, "r²SCAN": 4.53}, {"member": "H", "HSE06": 4.08, "HISS": 4.13, "r²SCAN": 4.06}, {"member": "NH₂", "note": "The stack was built round an H atom at this site, so a larger passivant may have less room than one that was there as the insulator grew. With the passivant: In HSE06's charge +2 and +1 every held start rebonded, so that the defect left the site at which it was made, or spread into the glass. A level to a charge that stayed includes that rearrangement, which needn't be undone when the carrier returns.", "HSE06": 3.19, "HISS": 3.26, "r²SCAN": 3.22}, {"member": "O", "note": "The stack was built round an H atom at this site, so a larger passivant may have less room than one that was there as the insulator grew. In HSE06 the passivant isn't only a cap, as it also bonds to other atoms: in charge +1, C153. Such a charge's energies aren't those of one bond. With the passivant: In HSE06's charge +1, 0 and −1 every held start rebonded, so that the defect left the site at which it was made, or spread into the glass.", "HSE06": 4.31, "HISS": 4.37, "r²SCAN": 4.67}, {"member": "OH", "note": "The stack was built round an H atom at this site, so a larger passivant may have less room than one that was there as the insulator grew.", "HSE06": 3.68, "HISS": 3.71, "r²SCAN": 3.76}, {"member": "S", "note": "The stack was built round an H atom at this site, so a larger passivant may have less room than one that was there as the insulator grew. With the passivant: In r²SCAN charge +1 lies 1.13 eV lower, by its relaxation alone, once the defect has moved to a site nearby, which isn't counted here.", "HSE06": 1.97, "HISS": 1.97, "r²SCAN": 2.17}, {"member": "SH", "note": "The stack was built round an H atom at this site, so a larger passivant may have less room than one that was there as the insulator grew. In HSE06 the passivant isn't only a cap, as it also bonds to other atoms: in charge +2, C152. Such a charge's energies aren't those of one bond. With the passivant: In charge +1 the atoms ended in different forms in HSE06 and r²SCAN, so part of their difference is one of structure. With the passivant: In HSE06's charge +2 the defect's rebonding has left Si137 short of a bond, about 3 Å away and 3.6 Å into the 4H-SiC from interface 1, the Si face, (0001), of 4H-SiC under SiO₂. A carrier on such an atom counts as staying at the defect, but the place given and the model of the images don't follow it there. ", "HSE06": 1.74, "HISS": 1.81, "r²SCAN": 1.87}], "agreement": {"margin": 0.05, "all methods": {"on_each_member's_sign": {"agree": 10, "disagree": 0}, "on_each_pair's_order": {"agree": 44, "disagree": 1}}, "HISS against HSE06": {"on_each_member's_sign": {"agree": 10, "disagree": 0}, "on_each_pair's_order": {"agree": 45, "disagree": 0}, "mean_difference": 0.046, "mean_absolute_difference_as_percent_of_the_mean_size": 1.5, "mean_absolute_difference_in_changes_between_members_as_percent_of_their_mean_size": 2.4}, "r²SCAN against HSE06": {"on_each_member's_sign": {"agree": 10, "disagree": 0}, "on_each_pair's_order": {"agree": 44, "disagree": 1}, "mean_difference": 0.125, "mean_absolute_difference_as_percent_of_the_mean_size": 4.4, "mean_absolute_difference_in_changes_between_members_as_percent_of_their_mean_size": 10.0}}}, {"quantity": "the level 0/−1 with the passivant, in eV over the valence edge of 4H-SiC", "methods_and_checks": ["Plane-wave PAW DFT, with waves that fade out about a cutoff of 510 eV and end at 561, the one k-point (¼, ¼, ¼) and 0.01 eV of Gaussian smearing. The meta-GGA r²SCAN and the screened hybrid HSE06 each relaxed all the atoms, at a fixed lattice. The learned potential PET-MAD proposed the forms. Each defect is in its lowest held charge, and a group such as OH is whole unless a note says otherwise. A layer's band edges are calculated apart, in the same functional on a k-mesh, and lined up by the potential at its inner atoms. They are the bulk material's, and lack a thin layer's confinement, though a monolayer's are those of the lone sheet. A crystal's have r²SCAN's shift from spin–orbit coupling, which nothing else has, and a glass's lie in the tails of its bands. Against 10 measured activation energies of H₂'s reaction with dangling bonds and of the H's loss, with zero-point terms, HSE06 was 0.35 eV off on average (16% of their size). That missed our marks, but beat predicting no change between like cases. The others' mean misses were: HISS 0.36 eV (17%), r²SCAN 0.39 eV (18%). At the Si and Ge of a channel, its barriers counted from H₂ in the gas were on average 0.33 eV too low (21%), and its energies to free an H atom 0.48 eV too high (18%). Some of the measured barriers count from H₂ dissolved in the oxide, which could move that first error by 0.1 eV (6%) either way. Those are all in Si, SiGe, SiC or SiO₂, and no other material's, passivant's or step's energy was checked. r²SCAN's anharmonic X–H stretches were on average 2.6% from 12 measured ones, some of them on free surfaces. That failed our check, as it did no better between like cases than predicting no change. Against 10 measured levels of dangling bonds at Si and SiC under SiO₂, HSE06 was 0.58 eV off on average (28% of the gap). That failed our check, as it did no better between like cases than predicting no change. On Si its +1/0 levels were on average 0.31 eV too low (28%), and its 0/−1 levels 0.13 eV too high (12%). On SiC those of a C adatom over a second-layer C, which may not be the measured centre, were 2.01 eV too high (62%). On the hollow site, which was tried afterwards, its +1/0 level was 0.43 eV too low (13%), and its 0/−1 level 0.92 eV too high (28%). Against 46 measured levels of main-group defects in bulk crystals, placed in the middle of such stacks' channels, HSE06 gave a value for 43, and was 0.13 eV off on average (7% of the gap). That missed our marks, but beat predicting no change between like cases. Against 24 measured levels of transition metals placed likewise, HSE06 was 0.18 eV off on average (13% of the gap). That passed our check. Against 9 measured levels in insulators, which are less surely assigned, HSE06 gave a value for 7, and was 0.54 eV off on average (8% of the insulator's calculated gap), mostly too low. That missed our marks, but beat predicting no change between like cases. Against 36 measured valence offsets at insulators, HSE06 was 0.73 eV off on average (36% of their size), mostly too low. That missed our marks, but beat predicting no change between like cases. HSE06's isotropic hyperfine couplings were a median of 22% from 9 measured ones. That missed our marks, but beat predicting no change between like cases. For SiO₂ on the polar faces of 4H-SiC (model 4), the HSE06 barrier for holes from 4H-SiC into amorphous SiO₂, at its (0001) face, is 0.30 eV (11%) under the median of 4 laboratories' measurements, which span 1.1 eV. For SiO₂ on the polar faces of 4H-SiC (model 4), the HSE06 barrier for electrons from the valence edge of 4H-SiC into amorphous SiO₂, at its (0001) face, is 1.05 eV (18%) under one laboratory's measurement."], "members": [{"member": "N in place of the C", "HSE06": 3.35, "HISS": 3.68, "TASK": 2.69, "r²SCAN": 2.71}, {"member": "O", "note": "The stack was built round an H atom at this site, so a larger passivant may have less room than one that was there as the insulator grew. In HSE06 the passivant isn't only a cap, as it also bonds to other atoms: in charge +1, C153. Such a charge's energies aren't those of one bond. With the passivant: In HSE06's charge +1, 0 and −1 every held start rebonded, so that the defect left the site at which it was made, or spread into the glass.", "HSE06": 1.76, "HISS": 2.21, "TASK": 1.35, "r²SCAN": 1.38}, {"member": "S", "note": "The stack was built round an H atom at this site, so a larger passivant may have less room than one that was there as the insulator grew. With the passivant: In r²SCAN charge +1 lies 1.13 eV lower, by its relaxation alone, once the defect has moved to a site nearby, which isn't counted here.", "HSE06": 2.19, "HISS": 2.62, "TASK": 1.69, "r²SCAN": 1.73}], "agreement": {"margin": 0.05, "HISS against HSE06": {"on_each_member's_sign": {"agree": 3, "disagree": 0}, "on_each_pair's_order": {"agree": 3, "disagree": 0}, "mean_difference": 0.403, "mean_absolute_difference_as_percent_of_the_mean_size": 16.6, "mean_absolute_difference_in_changes_between_members_as_percent_of_their_mean_size": 7.5}, "TASK against HSE06": {"on_each_member's_sign": {"agree": 3, "disagree": 0}, "on_each_pair's_order": {"agree": 3, "disagree": 0}, "mean_difference": -0.523, "mean_absolute_difference_as_percent_of_the_mean_size": 21.5, "mean_absolute_difference_in_changes_between_members_as_percent_of_their_mean_size": 15.7}, "r²SCAN against HSE06": {"on_each_member's_sign": {"agree": 3, "disagree": 0}, "on_each_pair's_order": {"agree": 3, "disagree": 0}, "mean_difference": -0.493, "mean_absolute_difference_as_percent_of_the_mean_size": 20.3, "mean_absolute_difference_in_changes_between_members_as_percent_of_their_mean_size": 16.4}}}]}